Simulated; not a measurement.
{"formula": "Bi2ScO6", "space_group": "P321", "property": "Bader charges", "method": {"name": "r²SCAN, with Bader's analysis of the density", "program": "our DFT code", "known_error": "In our tests on over 100 crystals, our DFT code's and VASP's mean charges of an element differed by 0.01 e in the median, and by about 0.3 e at most, in perchlorates, where our DFT code's match a calculation with all the electrons."}, "notes": ["Sites are numbered by element in the order of the structure's list, and are given only where an element's atoms differ by 0.05 e or more.", "A Bader charge is not an oxidation state: in a salt it's usually smaller, and in an alloy it also counts how the atoms share the space.", "Our own script averages the atoms' charges, and gives any maximum of the density on a bond between two like atoms of a non-metal or metalloid to those atoms.", "Electrons between the atoms, as in an electride, count as an atom's unless the density has a maximum there.", "The values leave out spin–orbit coupling."], "caution": "The crystal's structure or ground state is in some doubt; see the notes after the results.", "structure": {"cell": {"a": 9.268, "c": 4.873}, "sites": [["Bi", "3e", 0.3669, 0, 0], ["Bi", "3f", 0.7014, 0, 0.5], ["Sc", "1a", 0, 0, 0], ["Sc", "2d", "1/3", "2/3", 0.4978], ["O", "6g", 0.095, 0.2168, 0.2352], ["O", "6g", 0.1149, 0.5865, 0.2697], ["O", "6g", 0.2212, 0.4436, 0.7267]], "relaxed_in": "r²SCAN", "starting_structure": "a calculated one from the Alexandria database"}, "values": {"mean_charges_e": {"Bi": 2.45, "Sc": 2.12, "O": -1.17}, "charges_of_unlike_sites_e": {"Bi1": 2.31, "Bi2": 2.59}, "mean_basin_volumes_Å3": {"Bi": 14.2, "Sc": 8.3, "O": 14.0}}, "ground_state": {"method": "r²SCAN", "program": "our DFT code", "energy_above_hull_meV_per_atom": 81, "magnetic_order": "none"}, "notes_on_the_results": {"notes": ["The remaining notes are on the crystal's structure and ground state.", "By the formula's charges, its Bi has a partly filled s shell, so in the real crystal those ions may split into two valences and open a gap. In our tests BaBiO₃, SrBiO₃ and BiO₂ were metals with one Bi site, but had gaps in lower forms with two."]}, "run_times": {"this_property": ["Our DFT code, r²SCAN single point with Bader charges (27 atoms, 270 k-points): 19 s on 16 vCPUs (AMD EPYC)."]}}